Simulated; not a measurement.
{"material": "amorphous SiO₂/largely crystalline HfO₂ with an oxide layer of 75% Sn and 25% Tm", "family": "dipole layers between amorphous silica and largely crystalline hafnia", "design": {"dopant": "Sn", "codopant": "Tm", "share": 25}, "added_cations_1e14_per_cm2": {"Sn": 5.44, "Tm": 1.81}, "method": "Learned potentials made this structure. NEP89 quenched the two films, and PET-MAD relaxed them, and then, with every mass set to 25 u, melted the middle of the stack at 5000 K, held it at 3200 K for 4.5 ps, cooled it to 1400 K in 9 ps and then to 100 K, and relaxed it. r²SCAN in our DFT code at 500 eV (PAW, Γ point, dipole correction) then relaxed it for up to 12 steps, towards 0.12 eV/Å. Atoms tagged 0 stayed where the potentials put them, and those tagged 2 moved as one body. The undoped stacks' and crystalline oxides' values were calculated beforehand in our DFT code, with the same PAW files. A threshold shift is the vacuum step of a blank, which is the same stack with a layer of HfO₂, less this stack's. The learned potential is poor for open 4f shells, so it melted Lu in place of Tm, and only the DFT relaxation tells the two apart. There Tm is trivalent, with its 4f electrons held in the core, so their levels are left out of the gap.", "check_against_measurements": "This method missed its check: for six elements, differences between mean shifts were 0.32 V off, where 0.25 was allowed and predicting no change gives 0.44. That supports a large change's direction, and not its size. The other quantities are unchecked. No measured shift was compared for Sn. No measured shift was compared for Tm.", "limits": "There is no silicon channel, gate metal or fixed charge, and the layer was put at the interface by hand. The potentials have no explicit long-range electrostatics. PET-MAD's energies favour large dipoles more than r²SCAN's do, so it probably exaggerates differences between layers. The slab's free faces can set its gap. The melt's height is fixed by an assumed volume for each oxide, which the added thickness mostly repeats.", "note": "This is one small glass. Its step scatters from glass to glass by 0.6 to 1.2 V, depending on the layer, so only the mean of many is a prediction. A state's shares are as our DFT code divides it among the atoms, and another division would give other shares.", "caution": "Some of these results are doubtful; see the notes after them.", "zero_of_the_shifts": "The blank only adds HfO₂ to HfO₂, which should shift nothing, yet its vacuum step lies 0.26 ± 0.05 V from that of the stack with no layer, for an unknown cause. So the zero of these shifts is unsure by about that much, and those from the blank were mostly more negative than the measured ones. This layer's mean shift is negative from the blank and positive from the stack with no layer, so the calculation doesn't show which way it moves a threshold.", "threshold_shift_of_all_cells_V": {"mean": -0.07, "standard_error": 0.075, "cells": 117, "mean_from_the_stack_with_no_layer": 0.19}, "r2SCAN": {"vacuum_step_hafnia_less_silica_eV": -1.545, "slab_gap_eV": 1.51, "highest_filled_state_shares": {"O": 0.95, "Si": 0.0, "Hf": 0.02, "Sn": 0.02, "Tm": 0.01}, "lowest_empty_state_shares": {"O": 0.52, "Si": 0.01, "Hf": 0.03, "Sn": 0.44, "Tm": 0.0}, "threshold_shift_V": 0.128, "largest_force_left_eV_per_angstrom": 0.203, "dopants": {"Sn": {"effective_coordination_number": 4.71, "oxygen_bond_angstrom": 2.027, "share_of_its_oxygens_on_Si": 0.41, "share_of_its_oxygens_on_Hf": 0.45}, "Tm": {"effective_coordination_number": 5.76, "oxygen_bond_angstrom": 2.267, "share_of_its_oxygens_on_Si": 0.23, "share_of_its_oxygens_on_Hf": 0.69}}, "Si_O_Si_bridges": 43, "oxygens_on_one_Si": 10, "O_O_bonds": 0}, "structure_from_the_learned_potentials": {"cell_angstrom": [10.5, 10.5, 29.0], "elements": "O O O O O O Si O O O O O Si Si O O Si O O Si O O Si Si O O O Si O Si Si O O O O O Si O O O Si O O Si Si Si O Si Si Si Si Si O O Si Si O O O O O Si O O Si O O O O O O O Hf O Hf Hf O Hf Hf Hf O Hf O O O O O O O Hf Hf O Hf Hf O O O O Hf O O O Hf O O O O Hf O O O O O Hf O O O Hf Hf Hf O Hf O O O Hf Hf O O O O O O O O O O Hf Hf O O O Hf O O Sn O O Sn Sn Sn O O O O O O O Sn Tm O O O Tm O Sn O", "tags": "11011101000011110100001111110101011001101010001011111001111110011000000121112121222212212121211121221121211211122111211112222122112212222121112211111111111111111111111", "positions_angstrom": [[7.645, 1.11, 11.158], [3.976, 9.512, 12.817], [5.738, 10.232, 6.113], [1.45, 10.051, 13.766], [6.516, 3.552, 10.959], [4.622, 2.456, 9.506], [6.43, 6.566, 7.341], [9.807, 0.335, 12.413], [1.25, 0.537, 7.226], [0.655, 1.933, 5.105], [3.642, 8.702, 6.551], [6.142, 5.999, 8.863], [4.93, 3.503, 10.721], [4.927, 6.531, 9.88], [10.053, 1.324, 8.902], [8.288, 6.344, 11.804], [0.728, 7.141, 7.742], [2.197, 1.712, 9.331], [9.621, 7.134, 5.195], [8.644, 1.46, 8.08], [10.139, 5.967, 7.499], [3.02, 0.403, 5.433], [0.59, 0.849, 13.225], [8.207, 0.085, 12.286], [8.08, 9.045, 11.731], [9.108, 3.402, 11.103], [10.428, 7.863, 11.818], [1.632, 5.277, 13.022], [0.461, 9.756, 5.0], [7.745, 7.335, 15.2], [0.999, 1.764, 8.262], [4.454, 5.076, 10.51], [2.16, 6.698, 7.09], [0.858, 7.279, 9.345], [4.226, 2.723, 11.965], [4.944, 6.432, 6.627], [1.363, 0.512, 5.609], [7.765, 2.487, 8.957], [8.75, 7.795, 13.959], [7.773, 0.113, 7.854], [3.725, 1.101, 9.374], [8.379, 9.39, 5.684], [6.748, 8.612, 15.539], [7.14, 9.61, 6.741], [4.124, 10.233, 6.49], [3.674, 7.267, 7.262], [3.538, 9.962, 18.4], [10.28, 2.947, 6.09], [1.188, 7.375, 10.929], [8.878, 7.762, 12.321], [3.044, 10.032, 14.049], [7.794, 2.617, 10.579], [8.712, 0.502, 16.521], [0.056, 8.493, 7.146], [9.87, 8.713, 5.694], [3.874, 9.004, 11.287], [3.385, 9.183, 15.326], [1.652, 5.921, 11.512], [3.435, 1.313, 14.114], [8.76, 4.039, 16.369], [7.701, 3.528, 13.621], [9.252, 5.818, 6.143], [8.962, 2.128, 6.628], [4.95, 7.746, 11.012], [2.923, 2.369, 12.839], [9.746, 4.379, 5.499], [3.961, 7.389, 8.857], [6.796, 8.162, 7.404], [7.65, 5.815, 6.548], [4.055, 0.388, 7.984], [0.745, 3.134, 7.406], [4.021, 10.404, 10.433], [5.222, 6.717, 22.47], [3.452, 4.696, 18.323], [5.362, 0.552, 18.741], [8.905, 5.363, 17.886], [5.222, 2.833, 23.943], [6.979, 8.366, 19.845], [3.472, 4.129, 23.573], [1.648, 0.395, 18.516], [1.722, 2.834, 23.945], [6.973, 9.38, 23.57], [10.472, 0.35, 22.185], [6.972, 2.879, 21.988], [8.767, 6.961, 16.442], [5.224, 8.085, 23.941], [5.222, 0.025, 23.995], [7.038, 1.871, 18.485], [3.47, 2.878, 21.988], [1.756, 5.795, 18.68], [3.472, 9.379, 23.57], [8.743, 9.552, 20.059], [6.97, 4.129, 23.573], [0.026, 3.125, 19.824], [6.331, 7.468, 18.171], [1.738, 4.251, 20.133], [3.472, 0.351, 22.181], [5.27, 4.306, 20.077], [8.72, 6.715, 22.471], [10.476, 8.13, 21.984], [4.119, 2.167, 18.142], [8.821, 1.786, 20.343], [10.472, 9.377, 23.572], [1.842, 1.715, 20.126], [3.473, 5.602, 22.184], [0.24, 4.372, 18.076], [6.983, 9.87, 18.351], [1.722, 6.715, 22.469], [10.446, 1.794, 18.268], [4.77, 3.948, 15.366], [6.906, 4.774, 18.164], [8.722, 8.084, 23.942], [8.722, 0.026, 24.0], [7.044, 3.291, 19.838], [8.83, 4.293, 19.747], [2.34, 3.541, 15.951], [10.473, 2.877, 21.991], [8.714, 0.496, 18.56], [10.374, 8.332, 19.873], [3.556, 3.217, 19.823], [10.463, 6.966, 18.343], [5.223, 1.466, 22.47], [3.473, 8.128, 21.986], [1.722, 5.275, 23.996], [5.222, 5.275, 23.997], [5.178, 5.862, 18.587], [1.722, 1.465, 22.472], [8.723, 2.834, 23.946], [1.728, 1.502, 12.185], [5.167, 1.77, 20.394], [8.718, 5.275, 23.999], [6.971, 5.601, 22.183], [1.677, 6.968, 20.37], [6.976, 8.13, 21.985], [1.722, 8.084, 23.94], [6.974, 0.353, 22.183], [1.723, 0.025, 23.998], [3.46, 8.535, 19.966], [10.471, 4.129, 23.575], [1.661, 9.472, 20.108], [5.22, 6.963, 20.385], [8.638, 7.041, 20.302], [8.724, 1.467, 22.474], [10.47, 5.602, 22.185], [0.078, 5.11, 13.481], [0.355, 7.887, 16.294], [2.08, 1.161, 16.705], [2.375, 8.451, 11.062], [6.909, 4.01, 15.366], [8.874, 4.645, 12.61], [3.916, 2.114, 16.116], [7.377, 0.246, 13.635], [3.426, 7.29, 18.443], [0.01, 9.7, 18.23], [6.981, 5.968, 14.815], [2.528, 6.18, 14.008], [4.716, 6.342, 16.49], [5.265, 9.546, 20.198], [3.244, 5.32, 15.674], [4.768, 8.47, 16.73], [6.28, 2.145, 15.663], [5.203, 0.218, 16.559], [0.203, 1.882, 14.364], [0.362, 2.715, 16.256], [2.324, 3.815, 13.147], [7.033, 0.266, 15.565], [1.691, 6.216, 16.631]]}, "structure_after_r2SCAN": {"cell_angstrom": [10.5, 10.5, 29.0], "elements": "O O O O O O Si O O O O O Si Si O O Si O O Si O O Si Si O O O Si O Si Si O O O O O Si O O O Si O O Si Si Si O Si Si Si Si Si O O Si Si O O O O O Si O O Si O O O O O O O Hf O Hf Hf O Hf Hf Hf O Hf O O O O O O O Hf Hf O Hf Hf O O O O Hf O O O Hf O O O O Hf O O O O O Hf O O O Hf Hf Hf O Hf O O O Hf Hf O O O O O O O O O O Hf Hf O O O Hf O O Sn O O Sn Sn Sn O O O O O O O Sn Tm O O O Tm O Sn O", "tags": "11011101000011110100001111110101011001101010001011111001111110011000000121112121222212212121211121221121211211122111211112222122112212222121112211111111111111111111111", "positions_angstrom": [[7.771, 1.351, 11.191], [3.965, 9.614, 12.854], [5.738, 10.232, 6.113], [1.497, 10.281, 13.952], [6.556, 3.703, 10.886], [4.635, 2.525, 9.467], [6.43, 6.566, 7.341], [9.896, 0.526, 12.514], [1.25, 0.537, 7.226], [0.655, 1.933, 5.105], [3.642, 8.702, 6.551], [6.142, 5.999, 8.863], [4.972, 3.59, 10.658], [4.944, 6.587, 9.882], [10.054, 1.321, 8.906], [8.339, 6.611, 11.911], [0.728, 7.141, 7.742], [2.21, 1.726, 9.323], [9.621, 7.134, 5.195], [8.644, 1.46, 8.08], [10.139, 5.967, 7.499], [3.02, 0.403, 5.433], [0.687, 1.066, 13.279], [8.297, 0.338, 12.322], [8.132, 9.304, 11.769], [9.161, 3.666, 10.995], [10.504, 8.076, 11.742], [1.765, 5.43, 12.993], [0.461, 9.756, 5.0], [8.105, 7.824, 15.239], [0.999, 1.764, 8.262], [4.442, 5.148, 10.515], [2.16, 6.698, 7.09], [0.883, 7.328, 9.333], [4.326, 2.81, 11.93], [4.944, 6.432, 6.627], [1.363, 0.512, 5.609], [7.8, 2.554, 8.921], [9.02, 8.187, 13.943], [7.773, 0.113, 7.854], [3.752, 1.154, 9.352], [8.379, 9.39, 5.684], [7.092, 9.06, 15.616], [7.14, 9.61, 6.741], [4.124, 10.233, 6.49], [3.674, 7.267, 7.262], [3.888, 10.33, 18.358], [10.28, 2.947, 6.09], [1.248, 7.506, 10.884], [8.988, 8.04, 12.304], [3.127, 10.25, 14.096], [7.86, 2.814, 10.516], [9.035, 0.963, 16.512], [0.056, 8.493, 7.146], [9.87, 8.713, 5.694], [3.925, 9.11, 11.297], [3.445, 9.417, 15.413], [1.697, 6.056, 11.488], [3.572, 1.497, 14.099], [9.126, 4.43, 16.378], [7.831, 3.944, 13.641], [9.252, 5.818, 6.143], [8.962, 2.128, 6.628], [4.982, 7.834, 11.005], [3.03, 2.503, 12.805], [9.746, 4.379, 5.499], [3.961, 7.389, 8.857], [6.796, 8.162, 7.404], [7.65, 5.815, 6.548], [4.055, 0.388, 7.984], [0.745, 3.134, 7.406], [4.099, 10.512, 10.464], [5.549, 7.22, 22.466], [3.772, 5.102, 18.308], [5.612, 1.012, 18.752], [9.243, 5.719, 17.888], [5.548, 3.336, 23.939], [7.293, 8.836, 19.802], [3.799, 4.632, 23.569], [2.091, 0.859, 18.432], [2.049, 3.336, 23.942], [7.3, 9.883, 23.567], [10.799, 0.853, 22.181], [7.299, 3.382, 21.985], [9.312, 7.584, 16.397], [5.552, 8.588, 23.937], [5.549, 0.528, 23.991], [7.276, 2.377, 18.514], [3.797, 3.381, 21.984], [2.112, 6.163, 18.728], [3.799, 9.882, 23.567], [9.24, 10.029, 19.727], [7.297, 4.632, 23.569], [0.381, 3.512, 19.825], [6.695, 7.888, 18.151], [2.054, 4.726, 20.174], [3.799, 0.854, 22.178], [5.585, 4.788, 20.053], [9.047, 7.218, 22.467], [10.802, 8.632, 21.981], [4.232, 2.505, 18.143], [9.114, 2.295, 20.322], [10.799, 9.88, 23.568], [2.175, 2.195, 20.102], [3.8, 6.104, 22.18], [0.607, 4.727, 18.071], [7.227, 10.364, 18.311], [2.049, 7.218, 22.465], [10.779, 2.067, 18.291], [5.032, 4.265, 15.279], [7.24, 5.212, 18.135], [9.05, 8.587, 23.938], [9.049, 0.529, 23.996], [7.358, 3.795, 19.881], [9.183, 4.754, 19.708], [2.577, 3.964, 15.952], [10.8, 3.38, 21.987], [8.879, 1.107, 18.512], [10.735, 8.721, 19.914], [3.868, 3.656, 19.845], [10.773, 7.284, 18.4], [5.55, 1.969, 22.467], [3.8, 8.631, 21.982], [2.049, 5.778, 23.992], [5.549, 5.778, 23.994], [5.501, 6.302, 18.573], [2.049, 1.968, 22.469], [9.05, 3.337, 23.942], [1.836, 1.601, 12.199], [5.468, 2.254, 20.375], [9.045, 5.778, 23.995], [7.298, 6.104, 22.18], [2.024, 7.435, 20.344], [7.303, 8.632, 21.982], [2.049, 8.586, 23.936], [7.302, 0.856, 22.179], [2.05, 0.527, 23.995], [3.774, 8.966, 19.962], [10.798, 4.632, 23.571], [1.928, 9.964, 20.026], [5.544, 7.456, 20.348], [8.966, 7.572, 20.32], [9.051, 1.969, 22.47], [10.797, 6.104, 22.181], [0.218, 5.292, 13.501], [0.723, 8.241, 16.585], [2.345, 1.549, 16.58], [2.434, 8.574, 11.023], [7.209, 4.42, 15.43], [9.051, 4.887, 12.518], [4.157, 2.486, 16.063], [7.455, 0.588, 13.659], [3.742, 7.697, 18.439], [0.813, 9.796, 17.733], [7.377, 6.404, 15.148], [2.711, 6.367, 13.915], [4.958, 6.732, 16.443], [5.572, 10.02, 20.184], [3.553, 5.672, 15.571], [5.03, 8.885, 16.712], [6.684, 2.592, 15.871], [5.395, 0.653, 16.448], [0.358, 2.211, 14.329], [0.592, 3.05, 16.206], [2.437, 3.957, 13.108], [7.305, 0.715, 15.59], [1.977, 6.734, 16.55]]}, "notes_on_the_results": {"known_limit": "Where our DFT code holds a lanthanide's 4f shell in the core, it uses pslibrary's PAW files with an added f projector. That projector was set by agreement with VASP, so a repeat in VASP isn't wholly independent. "}, "run_times": ["melt and quench of 2 cells with the learned potential PET-MAD, 64 runs (167 atoms): 2,134 to 5,450 s each on 4 vCPUs (AMD EPYC, Intel Xeon).", "r²SCAN relaxation in our DFT code, 127 runs (167 atoms): 148 to 1,973 s each on 16 vCPUs (AMD EPYC, Intel Xeon).", "HSE06 single point in our DFT code, 4 runs (167 atoms): 492 to 807 s each on 16 vCPUs (AMD EPYC)."]}